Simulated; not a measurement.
{"formula": "Sr12Ga6Al", "space_group": "Im-3", "property": "Bader charges", "method": {"name": "r²SCAN, with Bader's analysis of the density", "program": "our DFT code", "known_error": "In our tests on over 100 crystals, our DFT code's and VASP's mean charges of an element differed by 0.01 e in the median, and by about 0.3 e at most, in perchlorates, where our DFT code's match a calculation with all the electrons."}, "notes": ["A Bader charge is not an oxidation state: in a salt it's usually smaller, and in an alloy it also counts how the atoms share the space.", "Our own script averages the atoms' charges, and gives any maximum of the density on a bond between two like atoms of a non-metal or metalloid to those atoms.", "Electrons between the atoms, as in an electride, count as an atom's unless the density has a maximum there."], "caution": "The crystal's structure or ground state is in some doubt; see the notes after the results.", "structure": {"cell": {"a": 11.198}, "sites": [["Sr", "24g", 0, 0.1852, 0.2952], ["Ga", "12e", 0.1116, 0, 0.5], ["Al", "2a", 0, 0, 0]], "relaxed_in": "r²SCAN", "starting_structure": "a calculated one from the Alexandria database"}, "values": {"mean_charges_e": {"Sr": 1.16, "Ga": -1.62, "Al": -2.81}, "mean_basin_volumes_Å3": {"Sr": 26.8, "Ga": 44.8, "Al": 78.5}, "electrons_outside_the_atoms_per_formula_unit": 1.39}, "ground_state": {"method": "r²SCAN", "program": "our DFT code", "energy_above_hull_meV_per_atom": 89, "magnetic_order": "ferromagnetic"}, "notes_on_the_results": {"notes": ["The density has maxima away from the nuclei, whose 1.39 electrons per formula unit belong to no atom.", "The basins leave out 5% of the cell, where the density is under 0.001 electrons per bohr³ or belongs to no atom.", "The remaining notes are on the crystal's structure and ground state.", "DFT often gives a metal weak moments that the real one lacks, so this one's may not be real."]}, "run_times": {"this_property": ["Our DFT code, r²SCAN single point with Bader charges (19 atoms, 5×5×5 k-mesh, spin-polarised): 23 s on 16 vCPUs (AMD EPYC)."]}}